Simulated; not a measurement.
{"formula": "TiO2", "space_group": "Pnma", "property": "Seebeck coefficient against doping and temperature", "of": {"carriers": "holes"}, "method": {"name": "Boltzmann equation at a constant relaxation time, on HSE06's bands with spin–orbit coupling, as our own script fitted them to its levels and r²SCAN's", "program": "The DFT code and BoltzTraP2 26.3.1", "known_error": "In our only tests with gaps over 1 eV in r²SCAN, on three oxides and TiCoSb, whose gaps reach 2.2 eV, it fell short of all 14 measured coefficients, typically by a third. Our checks add no k-points between the lines that a note describes, so a value can occasionally be off by several times what they show, above all where many bands cross near an edge, as in a supercell."}, "notes": ["Each mass is that of one parabolic band with as many holes and the same conductivity or Seebeck coefficient.", "The values without an axis are for grains of all orientations side by side.", "While one sign of carrier conducts, the coefficient depends on how the relaxation time changes with energy, and not on its length. The second set of values has scattering in proportion to the density of states, which in doped crystals missed measurements by more, nearly always falling short, and sometimes had the wrong sign.", "Doping only moves the Fermi level in the static crystal's bands, which is crude at 10²¹ per cm³. Phonon drag and polarons are left out, and whether the crystal can be so doped or so heated isn't calculated.", "The remaining notes are on the crystal's structure and ground state.", "A real form can lie above another if it is made at high pressure or temperature. DFT can also misrank two forms, as r²SCAN puts rutile above anatase, and hcp Co above bcc.", "The gap in r²SCAN is typically 20 to 30% too narrow, by our tests."], "structure": {"cell": {"a": 9.402, "b": 2.959, "c": 4.887}, "sites": [["Ti", "4c", 0.1365, 0.25, 0.0867], ["O", "4c", 0.2648, 0.25, 0.3785], ["O", "4c", 0.4736, 0.25, 0.7075]], "relaxed_in": "r²SCAN", "starting_structure": "a measured one from the Crystallography Open Database"}, "values": {"net_doping_per_cm3": [1e+18, 1e+19, 1e+20, 1e+21], "seebeck_coefficient_microvolt_per_K": {"300 K": [626, 428, 234, 88], "600 K": [725, 527, 331, 157], "900 K": [785, 587, 390, 204]}, "seebeck_coefficient_with_scattering_by_density_of_states_microvolt_per_K": {"300 K": [590, 392, 198, 41], "600 K": [666, 467, 271, 94], "900 K": [716, 518, 321, 136]}, "seebeck_coefficient_by_axis_microvolt_per_K": {"a": {"300 K": [621, 423, 230, 85], "600 K": [720, 522, 326, 153], "900 K": [776, 578, 380, 193]}, "b": {"300 K": [666, 468, 272, 109], "600 K": [773, 575, 378, 197], "900 K": [839, 641, 443, 252]}, "c": {"300 K": [620, 422, 229, 82], "600 K": [713, 515, 319, 143], "900 K": [769, 571, 374, 188]}}, "conductivity_over_relaxation_time_1e18_per_ohm_m_s": {"300 K": [0.015, 0.14, 1.4, 14], "600 K": [0.014, 0.14, 1.4, 13], "900 K": [0.013, 0.13, 1.3, 12]}, "conductivity_over_relaxation_time_by_axis_1e18_per_ohm_m_s": {"a": {"300 K": [0.021, 0.21, 2.0, 18], "600 K": [0.019, 0.19, 1.9, 18], "900 K": [0.017, 0.17, 1.7, 16]}, "b": {"300 K": [0.0045, 0.046, 0.48, 6.6], "600 K": [0.0061, 0.061, 0.63, 7.3], "900 K": [0.0072, 0.072, 0.73, 7.9]}, "c": {"300 K": [0.018, 0.18, 1.8, 16], "600 K": [0.016, 0.16, 1.6, 15], "900 K": [0.014, 0.14, 1.4, 13]}}, "fermi_level_below_the_valence_band_top_eV": {"300 K": [-0.13, -0.07, 0.0, 0.12], "600 K": [-0.31, -0.19, -0.07, 0.09], "900 K": [-0.52, -0.34, -0.15, 0.05]}, "conductivity_mass_in_electron_masses": {"300 K": [1.9, 1.9, 2.0, 2.1], "600 K": [2.0, 2.0, 2.1, 2.1], "900 K": [2.2, 2.2, 2.2, 2.3]}, "seebeck_mass_in_electron_masses": {"300 K": [2.8, 2.8, 2.8, 3.1], "600 K": [3.0, 3.0, 3.0, 3.3], "900 K": [3.2, 3.2, 3.2, 3.3]}, "highest_power_factor_over_relaxation_time_1e10_W_per_m_K2_s": {"300 K": 11, "600 K": 33, "900 K": 51}, "doping_at_that_power_factor_per_cm3": {"300 K": 1e+21, "600 K": 1e+21, "900 K": 1e+21}, "seebeck_coefficient_at_that_power_factor_microvolt_per_K": {"300 K": 88, "600 K": 157, "900 K": 204}, "with_a_coefficient_of_at_least_100_microvolt_per_K": {"highest_power_factor_over_relaxation_time_1e10_W_per_m_K2_s": {"300 K": 10}, "doping_at_that_power_factor_per_cm3": {"300 K": 7e+20}, "seebeck_coefficient_at_that_power_factor_microvolt_per_K": {"300 K": 102}}, "gap_of_these_bands_eV": 4.14}, "ground_state": {"method": "r²SCAN", "program": "dft", "energy_above_hull_meV_per_atom": 57, "magnetic_order": "none"}, "notes_on_the_results": {"notes": ["The bands are r²SCAN's, corrected by a fit to HSE06's own levels at 50 k-points. Near the edges the fit misses a point that is left out of it by about 4 meV, on average.", "The bands have a gap of 4.14 eV, against a gap of 2.96 eV in r²SCAN with spin–orbit coupling.", "Within 0.3 eV of their top, the valence bands have maxima at Γ (one valley), at Γ (one valley, 0.11 eV lower) and at Γ (one valley, 0.23 eV lower).", "The sums count the calculated bands' states within 1.2 eV of the band edges, with BoltzTraP2's limit on the Fermi function's argument (fd._FD_XMAX) set to 60. For the second set, our script finds the mean squared velocity at each energy in bins of 0.005 meV, on up to eight randomly shifted k-meshes.", "BoltzTraP2 interpolated the bands from 560 k-points that symmetry leaves distinct, and misses further points near the edges by about 1 meV. The crystal's lattice planes lie up to 9.4 Å apart, so each k-point near a band edge was put on a line of 12 across the zone, at right angles to those planes. As a check, the sums were repeated with lines of half as many, and with a Fourier series that is smoother from one line to the next, each time with other random shifts. That changes the given tables of Seebeck coefficients and conductivities by 4% or less, with a coefficient's size taken as at least 86 μV/K and at most 500.", "The highest power factor is sought among the dopings of 10¹⁷ to 10²¹ per cm³ that give the coefficient the carriers' own sign, and leave the Fermi level within 0.5 eV of the gap. At 300, 600 and 900 K it is still rising at one of those limits. At 300 K its coefficient is under 100 μV/K in size, so the carriers' own conduction of heat would leave a poor thermoelectric.", "The remaining notes are on the crystal's structure and ground state.", "The crystal lies 57 meV per atom above another structure of this formula, a measured one (COD 7206075) in space group I4_1/amd."]}, "run_times": {"this_property": ["r²SCAN+SOC single point with band energies, 5 runs (12 atoms, 64 k-points): from 9 s (bands at 12 k-points) to 16 s (bands at 81 k-points) on 16 vCPUs (AMD EPYC), summing to 61 s.", "Gaussian-process model of a hybrid's correction to the bands, 3 runs: 2 to 3 s each on 4 vCPUs (AMD EPYC), summing to 7 s.", "HSE06+SOC single point with band energies, 2 runs (12 atoms, 30 k-points, light settings): 48 s (bands at 17 k-points) and 58 s (bands at 21 k-points) on 16 vCPUs (AMD EPYC).", "r²SCAN+SOC single point with band energies, 3 runs (12 atoms, 64 k-points): from 18 s (bands at 118 k-points) to 27 s (bands at 119 k-points) on 16 vCPUs (Intel Xeon), summing to 65 s.", "BoltzTraP2, band interpolation and Boltzmann transport, 3 runs (12 atoms, 15 bands): from 37 s (291 irreducible k-points) to 40 s (560 irreducible k-points) on 4 vCPUs (AMD EPYC), summing to 1.9 min.", "BoltzTraP2, band interpolation and search for valleys (12 atoms, 15 bands, 211 irreducible k-points): 4 s on 4 vCPUs (AMD EPYC).", "Together these used 70 vCPU-minutes."]}}